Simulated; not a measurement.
{"formula": "Ba3Sr3In2Ga", "space_group": "P-62m", "property": "Bader charges", "method": {"name": "r²SCAN, with Bader's analysis of the density", "program": "our DFT code", "known_error": "In our tests on over 100 crystals, our DFT code's and VASP's mean charges of an element differed by 0.01 e in the median, and by about 0.3 e at most, in perchlorates, where our DFT code's match a calculation with all the electrons."}, "notes": ["A Bader charge is not an oxidation state: in a salt it's usually smaller, and in an alloy it also counts how the atoms share the space.", "Our own script averages the atoms' charges, and gives any maximum of the density on a bond between two like atoms of a non-metal or metalloid to those atoms.", "Electrons between the atoms, as in an electride, count as an atom's unless the density has a maximum there."], "caution": "The crystal's structure or ground state is in some doubt; see the notes after the results.", "values": {"mean_charges_e": {"Ba": 0.9, "Sr": 1.22, "In": -2.13, "Ga": -2.12}, "mean_basin_volumes_Å3": {"Ba": 36.0, "Sr": 27.7, "In": 66.8, "Ga": 53.4}}, "structure": {"cell": {"a": 9.449, "c": 4.89}, "sites": [["Ba", "3f", 0.2484, 0, 0], ["Sr", "3g", 0.5887, 0, 0.5], ["In", "2c", "1/3", "2/3", 0], ["Ga", "1b", 0, 0, 0.5]], "relaxed_in": "r²SCAN", "starting_structure": "a calculated one from the Alexandria database"}, "ground_state": {"method": "r²SCAN", "program": "our DFT code", "energy_above_hull_meV_per_atom": 82, "magnetic_order": "ferromagnetic"}, "notes_on_the_results": {"notes": ["The remaining notes are on the crystal's structure and ground state.", "DFT often gives a metal weak moments that the real one lacks, so this one's may not be real."]}, "run_times": {"this_property": ["Our DFT code, r²SCAN single point with Bader charges (9 atoms, 324 k-points, spin-polarised): 33 s on 16 vCPUs (AMD EPYC)."]}}